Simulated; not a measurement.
{"formula": "CaMn2O4", "space_group": "Pbcm", "property": "relaxed structure and ground state", "method": {"name": "SCAN", "program": "VASP 6.6.1", "in_general": "The crystal is relaxed with density functional theory in VASP, a plane-wave PAW code, using SCAN, a meta-GGA functional, with spin. DFT starts from a learned potential's guess (PET-MAD or PET-OMat) where that lies near the starting structure, and from the starting structure too where the guess goes far. A few collinear magnetic orders are tried wherever a moment survives, and the relaxation keeps the starting symmetry unless such an order lowers it. All this is at 0 K, for perfectly ordered crystals, without zero-point energy, spin–orbit coupling, a Hubbard U or long-range dispersion forces. VASP gives the energies, forces and stresses, and our own optimiser moves the atoms and the cell, with the stress corrected for the finite cutoff."}, "structure": {"cell": {"a": 3.156, "b": 9.918, "c": 9.644}, "sites": [["Ca", "4d", 0.1799, 0.1474, 0.25], ["Mn", "8e", 0.3003, 0.6129, 0.5683], ["O", "4c", 0.0883, 0.25, 0], ["O", "4d", 0.3101, 0.8167, 0.25], ["O", "8e", 0.3032, 0.5273, 0.1077]], "relaxed_in": "SCAN", "starting_structure": "a measured one from the Crystallography Open Database", "before_relaxation": {"space_group": "Pbcm", "cell": {"a": 3.149, "b": 9.98, "c": 9.66}, "sites": [["Ca", "4d", 0.185, 0.15, 0.25], ["Mn", "8e", 0.292, 0.613, 0.567], ["O", "4c", 0.099, 0.25, 0], ["O", "4d", 0.31, 0.814, 0.25], ["O", "8e", 0.295, 0.5263, 0.1085]]}}, "values": {"volume_Å3_per_atom": 10.78, "density_g_per_cm3": 4.71, "formation_energy_eV_per_atom": -2.516, "band_gap_eV": 2.15, "least_direct_gap_eV": 2.15, "magnetic_order": "antiferromagnetic", "net_spin_moment_μB_per_formula_unit": 0.0, "largest_atomic_spin_moment_μB": 3.15}, "measured": ["Measured at 280 K: a = 3.149 Å, b = 9.980 Å and c = 9.660 Å (Zouari et al., Journal of Alloys and Compounds, 2003; COD 9012372). The relaxed volume is 0.6% smaller. In the measured cell, the relaxed fractional coordinates put every atom within 0.04 Å of its measured place."], "notes_on_the_results": {"notes": ["Relaxed CaMn₂O₄: space group Pbcm, 28 atoms in the primitive cell, 10.78 Å³ per atom, 4.71 g/cm³", "Neighbours: Ca has 8 O at 2.28 to 2.63 Å [1 more O at 3.31 Å]. Mn has 6 O (4 at 1.89 to 1.95 and 2 at 2.39 to 2.45 Å) [MnO₆ octahedron, uneven bonds, angles 81 to 95°]. O1 has 4 Mn (2 at 1.95 and 2 at 2.45 Å, the nearest two 102° apart) and 2 Ca at 2.63 Å. O2 has 2 Mn at 1.89 Å (136° apart) and 2 Ca at 2.28 and 2.33 Å. O3 has 3 Mn (1 at 1.90, 1 at 1.91 and 1 at 2.39 Å, the nearest two 99° apart) and 2 Ca at 2.37 and 2.44 Å. The shortest Mn–Mn distance is 2.89 Å, Ca–Mn 3.14 Å and Ca–Ca 3.16 Å.", "Formation energy: −2.516 eV per atom, from fcc Ca (space group Fm-3m), antiferromagnetic δ-Mn (space group Im-3m, not its usual form) and O₂ molecules.", "Magnetism: antiferromagnetic, with no net moment. Spins are opposed in all of the Mn–Mn pairs at 2.89 Å and in all at 3.02 Å. The pairs that O bridges at over 140° are Mn–O–Mn at 4.37 Å (167°), all parallel. The moments within atomic spheres, whose radii are about 0.4 of each atom's shortest bond and so grow with it, are Mn ±3.15, O3 ±0.04 μB.", "This is the lowest state found from 25 collinear starts. On the structure relaxed from parallel spins, rougher runs with fewer k-points give the states these energies in meV per Mn, by the share of Mn–Mn pairs that are opposed: this order (all at 2.90 Å, all at 3.08 Å, all at 3.15 Å, none at 3.19 Å, all at 3.49 Å and none at 4.40 Å), −63; all at 2.90 Å, none at 3.08 Å, none at 3.15 Å, all at 3.19 Å, all at 3.49 Å and none at 4.40 Å, −49; all at 2.90 Å, all at 3.08 Å, all at 3.15 Å, none at 3.19 Å, none at 3.49 Å and none at 4.40 Å, −47; none at 2.90 Å, all at 3.08 Å, all at 3.15 Å, all at 3.19 Å, all at 3.49 Å and none at 4.40 Å, −47; all at 2.90 Å, all at 3.08 Å, none at 3.15 Å, all at 3.19 Å, all at 3.49 Å and all at 4.40 Å, −39; parallel, 0. With each relaxed and with the full k-points, this state lies 68 meV per Mn below parallel spins. The list leaves out further states, from −38 up.", "Band gap (SCAN): 2.15 eV, direct. That is in the zone of the magnetic cell, which is twice as large as the crystal's primitive cell and folds its bands."]}, "run_times": {"this_calculation": ["The learned potential PET-OMat, first guess at the structure, which DFT may not use (28 atoms): 10 s on 4 vCPUs (AMD EPYC).", "VASP, SCAN single point, 7 runs (28 atoms, spin-polarised, light settings): from 16 min to 21 min (both of those: 20 k-points) on 4 vCPUs (AMD EPYC), summing to 2.0 h.", "VASP, SCAN single point, 23 runs (spin-polarised): from 4.9 min (28 atoms, 20 k-points, light settings) to 54 min (56 atoms, 45 k-points) on 16 vCPUs, summing to 6.3 h.", "The learned potential PET-OMat, finite-difference Hessian to precondition DFT's relaxation, 4 runs: from 12 s (28 atoms) to 14 s (56 atoms) on 4 vCPUs (Intel Xeon), summing to 52 s.", "VASP, SCAN relaxation, 3 runs (28 atoms, 20 k-points, spin-polarised, 4 steps): 34 to 42 min each on 16 vCPUs (AMD EPYC), summing to 1.9 h.", "VASP, SCAN relaxation (56 atoms, 12 k-points, spin-polarised, 4 steps): 65 min on 32 vCPUs (Intel Xeon).", "VASP, SCAN single point with band energies (56 atoms, 45 k-points, bands at 58 k-points, spin-polarised): 2.8 h on 32 vCPUs (AMD EPYC).", "Together these used 263 vCPU-hours."]}}